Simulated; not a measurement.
{"formula": "Pt2Te3", "space_group": "R-3m", "property": "orbital make-up of the electronic states", "method": {"name": "r²SCAN+rVV10, with Löwdin's projections of the states", "program": "our DFT code", "known_error": "In our tests on 61 crystals, our DFT code and VASP agreed within 0.05 eV on a centre and 1 point on a share nine times in ten, but another choice of orbitals often changes a share by 10 to 60% of itself, and typically moves a centre by 0.1 eV, or by 0.3 for an early metal's d and 0.7 for a metal's p."}, "notes": ["Our DFT code projects the states on free atoms' orbitals, made orthogonal by Löwdin's method, and our own script averages over energy, so counts and shares are approximate.", "A shell's centre is the mean energy of the middle 80% of its filled states, over all its element's atoms, and its marks are the means around their 10% and 90% points. Its count includes its share of the bonds, so a formally empty shell has one too.", "Energies are from the Fermi level, and states are counted down to −12 eV, or −17 for Te 5s and Te 5p. A shell may have gaps between its marks, so its centre is a mean and needn't be a level. Weight in a distant band can pull a mark far out, and the centre too.", "Densities of states are of both spins, and are converged to about 5%, except beside narrow peaks and in dips. Those at the Fermi level are averaged over about 0.1 eV, so beside a steep edge they take in its tail.", "The rest of the states lies in shells that aren't named, such as most elements' outer s, or in no orbital, as between the atoms. Most metals' empty p shells aren't projected on, so their neighbours' counts and shares take in part of that weight.", "These states are calculated without spin–orbit coupling, which would split Pt 5d and Te 5p."], "values": {"filled_shells": {"Pt 5d": {"electrons_per_atom": 8.8, "centre_eV": -3.89, "lower_mark_eV": -5.9, "upper_mark_eV": -1.9}, "Te 5s": {"electrons_per_atom": 1.9, "centre_eV": -11.93, "lower_mark_eV": -13.2, "upper_mark_eV": -6.4}, "Te 5p": {"electrons_per_atom": 4.1, "centre_eV": -3.83, "lower_mark_eV": -6.5, "upper_mark_eV": -1.0}}, "states_at_the_fermi_level_per_eV_per_atom": 0.26, "mean_states_per_eV_per_atom_in_ranges_from_the_fermi_level": {"−1.5 to 0 eV": 0.43, "−0.3 to 0 eV": 0.29, "0 to 0.3 eV": 0.24, "0 to 1.5 eV": 0.47}, "shares_at_the_fermi_level_percent": {"Te 5p": 65, "Pt 5d": 24, "Te 5s": 3, "the rest": 8}, "states_at_the_fermi_level_per_eV_per_atom_of_its_element": {"Pt 5d": 0.16, "Te 5s": 0.015, "Te 5p": 0.28}}, "structure": {"cell": {"a": 4.012, "c": 51.646}, "sites": [["Pt", "6c", 0, 0, 0.0514], ["Pt", "6c", 0, 0, 0.1526], ["Te", "6c", 0, 0, 0.255], ["Te", "6c", 0, 0, 0.3585], ["Te", "6c", 0, 0, 0.4625]], "relaxed_in": "r²SCAN+rVV10", "starting_structure": "a calculated one from the Materials Project"}, "ground_state": {"method": "r²SCAN+rVV10", "program": "our DFT code", "energy_above_hull_meV_per_atom": 0, "magnetic_order": "none"}, "notes_on_the_results": {"notes": ["Within 1.5 eV of the Fermi level the density of states, per eV and atom and averaged over about 0.1 eV, is highest (0.72) at +0.65 eV. Within 1.5 eV of the Fermi level it is lowest (0.24) at +0.20 eV.", "The remaining notes are on the crystal's structure and ground state.", "The crystal's relaxation began in space group C2/m with 10 atoms in the primitive cell, and ended within 0.03 Å of the higher symmetry of space group R-3m."]}, "run_times": {"this_property": ["Our DFT code, r²SCAN+rVV10 single point with density of states (10 atoms, 300 k-points, 1,444-point k-mesh for the density of states): 57 s on 16 vCPUs (AMD EPYC)."]}}